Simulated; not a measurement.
{"material": "amorphous SiO₂/largely crystalline HfO₂ with an oxide layer of 75% Sc and 25% Ta", "family": "dipole layers between amorphous silica and largely crystalline hafnia", "design": {"dopant": "Ta", "codopant": "Sc", "share": 75}, "added_cations_1e14_per_cm2": {"Sc": 5.44, "Ta": 1.81}, "method": "Learned potentials made this structure. NEP89 quenched the two films, and PET-MAD relaxed them, and then, with every mass set to 25 u, melted the middle of the stack at 5000 K, held it at 3200 K for 4.5 ps, cooled it to 1400 K in 9 ps and then to 100 K, and relaxed it. r²SCAN at 500 eV (PAW, Γ point, dipole correction) then relaxed it for up to 12 steps, towards 0.12 eV/Å. Atoms tagged 0 stayed where the potentials put them, and those tagged 2 moved as one body. The undoped stacks' and crystalline oxides' values were calculated beforehand in the DFT code, with the same PAW files. A threshold shift is the vacuum step of a blank, which is the same stack with a layer of HfO₂, less this stack's.", "check_against_measurements": "This method missed its check: for six elements, differences between mean shifts were 0.32 V off, where 0.25 was allowed and predicting no change gives 0.44. That supports a large change's direction, and not its size. The other quantities are unchecked. Measured with Sc alone, in other stacks: −0.05 V for a whole film of its oxide, with fixed charge taken out (Adachi et al., ECS Transactions 11(4), 157, 2007).", "limits": "There is no silicon channel, gate metal or fixed charge, and the layer was put at the interface by hand. The potentials have no explicit long-range electrostatics. PET-MAD's energies favour large dipoles more than r²SCAN's do, so it probably exaggerates differences between layers. The slab's free faces can set its gap. The melt's height is fixed by an assumed volume for each oxide, which the added thickness mostly repeats.", "note": "This is one small glass. Its step scatters from glass to glass by 0.6 to 1.2 V, depending on the layer, so only the mean of many is a prediction. A state's shares are as the DFT code divides it among the atoms, and another division would give other shares.", "zero_of_the_shifts": "The blank only adds HfO₂ to HfO₂, which should shift nothing, yet its vacuum step lies 0.26 ± 0.05 V from that of the stack with no layer, for an unknown cause. So the zero of these shifts is unsure by about that much, and those from the blank were mostly more negative than the measured ones. This layer's mean shift is negative from the blank and positive from the stack with no layer, so the calculation doesn't show which way it moves a threshold.", "threshold_shift_of_all_cells_V": {"mean": -0.131, "standard_error": 0.081, "cells": 126, "mean_from_the_stack_with_no_layer": 0.129}, "r2SCAN": {"vacuum_step_hafnia_less_silica_eV": -1.648, "slab_gap_eV": 4.377, "highest_filled_state_shares": {"O": 0.95, "Si": 0.0, "Hf": 0.05, "Sc": 0.0, "Ta": 0.0}, "lowest_empty_state_shares": {"O": 0.3, "Si": 0.01, "Hf": 0.16, "Sc": 0.51, "Ta": 0.02}, "threshold_shift_V": -0.355, "largest_force_left_eV_per_angstrom": 0.088, "dopants": {"Sc": {"effective_coordination_number": 5.1, "oxygen_bond_angstrom": 2.08, "share_of_its_oxygens_on_Si": 0.62, "share_of_its_oxygens_on_Hf": 0.38}, "Ta": {"effective_coordination_number": 4.76, "oxygen_bond_angstrom": 1.92, "share_of_its_oxygens_on_Si": 0.6, "share_of_its_oxygens_on_Hf": 0.2}}, "Si_O_Si_bridges": 38, "oxygens_on_one_Si": 20, "O_O_bonds": 0}, "structure_from_the_learned_potentials": {"cell_angstrom": [10.5, 10.5, 30.0], "elements": "O O Si O Si Si Si O O O O Si O O O O O O O Si O Si O Si O Si Si O O Si O Si O O O O O Si O O Si O Si Si O O Si O O O O Si Si O O O Si O Si O O O O O O O O Si O Si Si O Hf O O Hf O Hf O O Hf O Hf O O O O O Hf Hf O O Hf O O O O Hf O O Hf O O O O O O O Hf Hf O O O O Hf O Hf O Hf Hf O O Hf Hf Hf O O Hf O O Hf O Hf O O O O Hf O Hf O O O O O O O Sc O Sc Sc O O Ta O O Sc Sc O O Ta O O Sc O O", "tags": "0111000110110110100101010110110110111100010001011111101100011000100111012211111112222121122112112121121111221221212222211222112122222111221121211111111111111111111111", "positions_angstrom": [[1.367, 3.552, 9.39], [1.066, 5.754, 10.957], [7.568, 6.173, 10.689], [5.377, 3.49, 11.662], [2.68, 0.043, 7.594], [1.785, 3.06, 7.893], [7.221, 2.867, 6.278], [9.954, 7.761, 15.453], [7.914, 7.715, 10.885], [1.906, 1.447, 7.826], [6.283, 9.512, 11.807], [1.686, 6.078, 16.458], [5.672, 4.278, 8.982], [9.71, 2.937, 15.668], [2.387, 5.607, 13.218], [3.459, 10.0, 8.94], [4.061, 0.018, 12.78], [0.466, 3.497, 6.968], [2.461, 7.602, 8.92], [0.505, 2.182, 12.021], [6.526, 1.433, 5.877], [0.963, 6.045, 12.563], [8.234, 2.994, 7.63], [7.59, 9.305, 10.878], [9.153, 5.465, 6.9], [5.123, 4.604, 10.495], [8.207, 2.805, 15.163], [6.089, 9.77, 7.111], [4.66, 8.022, 13.473], [4.745, 9.149, 12.307], [8.081, 5.749, 9.219], [0.092, 10.032, 11.074], [1.574, 3.404, 11.773], [5.876, 3.805, 6.491], [1.023, 1.851, 13.53], [8.973, 10.004, 11.336], [5.979, 5.914, 10.896], [1.952, 4.44, 10.579], [10.291, 7.312, 8.214], [7.688, 7.738, 7.689], [4.943, 3.433, 7.802], [6.629, 9.448, 18.978], [8.811, 6.591, 8.021], [9.366, 3.856, 6.748], [3.839, 0.305, 6.447], [3.882, 8.481, 11.067], [5.399, 0.698, 6.843], [0.368, 5.968, 17.403], [9.507, 2.828, 12.056], [0.362, 7.432, 12.921], [0.82, 9.743, 12.494], [8.37, 7.555, 15.61], [9.063, 4.228, 12.713], [5.242, 8.067, 8.901], [8.377, 5.256, 11.735], [10.461, 4.89, 13.298], [3.756, 8.474, 9.472], [8.5, 3.417, 5.359], [6.584, 8.789, 8.278], [2.077, 9.718, 14.891], [7.736, 9.061, 15.859], [1.533, 9.385, 7.298], [3.312, 3.668, 7.591], [7.314, 9.8, 9.327], [5.688, 2.389, 14.167], [0.505, 9.265, 9.691], [5.182, 1.82, 8.034], [8.551, 10.457, 15.696], [7.742, 1.235, 15.038], [4.911, 3.461, 13.23], [1.046, 8.33, 8.477], [0.529, 1.096, 10.852], [8.463, 9.718, 23.107], [4.965, 0.653, 24.634], [1.559, 1.801, 20.714], [10.184, 7.936, 20.484], [0.956, 3.506, 18.587], [1.466, 0.375, 19.304], [5.104, 6.234, 16.272], [4.958, 4.284, 21.054], [10.305, 3.184, 20.415], [10.21, 5.586, 22.825], [1.458, 4.466, 23.111], [3.213, 0.33, 22.822], [3.211, 5.577, 22.816], [4.98, 9.513, 20.988], [10.213, 0.335, 22.814], [1.467, 9.49, 20.992], [1.498, 5.466, 19.124], [6.713, 7.053, 24.207], [1.461, 0.652, 24.635], [8.99, 3.621, 18.635], [5.084, 0.441, 19.252], [1.458, 3.094, 24.585], [1.987, 7.131, 15.283], [1.226, 1.22, 17.458], [4.958, 3.095, 24.589], [4.758, 5.583, 18.151], [3.21, 3.051, 22.629], [8.864, 0.502, 17.21], [6.622, 3.259, 20.47], [8.46, 5.905, 24.641], [3.501, 1.775, 15.753], [9.92, 1.346, 19.576], [1.495, 4.33, 20.992], [8.454, 9.403, 20.973], [10.211, 8.308, 22.628], [6.712, 8.307, 22.624], [6.557, 8.137, 20.468], [10.212, 7.056, 24.213], [4.962, 5.904, 24.63], [4.863, 7.131, 19.71], [10.213, 3.059, 22.627], [7.12, 1.473, 19.569], [3.213, 7.05, 24.204], [3.212, 8.303, 22.62], [10.213, 1.802, 24.209], [6.714, 0.334, 22.817], [6.713, 1.8, 24.212], [3.28, 2.972, 20.549], [8.015, 6.457, 16.826], [8.463, 0.652, 24.635], [1.462, 9.717, 23.106], [3.212, 1.8, 24.213], [8.52, 5.539, 18.563], [3.248, 9.708, 19.04], [8.461, 8.347, 24.58], [3.234, 8.356, 20.485], [4.961, 8.345, 24.578], [8.464, 3.094, 24.583], [4.961, 4.462, 23.11], [6.713, 5.582, 22.819], [8.462, 4.469, 23.112], [2.787, 6.374, 17.691], [10.113, 5.858, 19.849], [8.444, 3.995, 21.048], [1.464, 8.346, 24.579], [4.963, 9.716, 23.106], [6.564, 4.864, 18.937], [8.454, 10.472, 19.176], [1.464, 5.904, 24.636], [10.27, 9.273, 19.031], [6.707, 3.055, 22.632], [4.989, 1.828, 20.7], [1.681, 7.115, 20.282], [2.031, 4.519, 15.933], [5.116, 4.951, 13.902], [6.645, 5.4, 15.241], [7.629, 6.821, 14.383], [3.865, 6.606, 14.432], [2.819, 0.822, 13.986], [8.147, 7.15, 19.839], [3.51, 4.83, 10.431], [5.336, 2.24, 16.093], [4.647, 3.652, 17.096], [5.641, 0.893, 17.307], [2.593, 2.812, 17.376], [1.747, 3.78, 14.047], [9.824, 10.226, 14.737], [3.348, 1.681, 18.87], [0.594, 8.855, 14.268], [3.4, 2.955, 13.416], [8.024, 3.878, 13.914], [10.032, 2.282, 17.511], [3.323, 4.391, 19.052], [7.069, 3.465, 16.154]]}, "structure_after_r2SCAN": {"cell_angstrom": [10.5, 10.5, 30.0], "elements": "O O Si O Si Si Si O O O O Si O O O O O O O Si O Si O Si O Si Si O O Si O Si O O O O O Si O O Si O Si Si O O Si O O O O Si Si O O O Si O Si O O O O O O O O Si O Si Si O Hf O O Hf O Hf O O Hf O Hf O O O O O Hf Hf O O Hf O O O O Hf O O Hf O O O O O O O Hf Hf O O O O Hf O Hf O Hf Hf O O Hf Hf Hf O O Hf O O Hf O Hf O O O O Hf O Hf O O O O O O O Sc O Sc Sc O O Ta O O Sc Sc O O Ta O O Sc O O", "tags": "0111000110110110100101010110110110111100010001011111101100011000100111012211111112222121122112112121121111221221212222211222112122222111221121211111111111111111111111", "positions_angstrom": [[1.367, 3.552, 9.39], [1.159, 5.729, 10.981], [7.635, 6.177, 10.707], [5.433, 3.483, 11.676], [2.68, 0.043, 7.594], [1.785, 3.06, 7.893], [7.221, 2.867, 6.278], [10.131, 7.803, 15.457], [7.987, 7.724, 10.884], [1.906, 1.447, 7.826], [6.322, 9.491, 11.79], [1.885, 6.092, 16.491], [5.672, 4.278, 8.982], [9.939, 2.98, 15.696], [2.545, 5.577, 13.234], [3.459, 10.0, 8.94], [4.143, 0.033, 12.769], [0.466, 3.497, 6.968], [2.461, 7.602, 8.92], [0.653, 2.169, 12.03], [6.526, 1.433, 5.877], [1.134, 6.044, 12.582], [8.234, 2.994, 7.63], [7.628, 9.311, 10.868], [9.153, 5.465, 6.9], [5.18, 4.597, 10.508], [8.43, 2.858, 15.207], [6.089, 9.77, 7.111], [4.744, 8.027, 13.464], [4.792, 9.146, 12.294], [8.081, 5.749, 9.219], [0.11, 10.055, 11.061], [1.753, 3.363, 11.772], [5.876, 3.805, 6.491], [1.176, 1.847, 13.542], [8.992, 10.054, 11.309], [6.052, 5.894, 10.929], [2.026, 4.416, 10.567], [10.291, 7.312, 8.214], [7.688, 7.738, 7.689], [4.943, 3.433, 7.802], [6.941, 9.528, 19.039], [8.811, 6.591, 8.021], [9.366, 3.856, 6.748], [3.839, 0.305, 6.447], [3.893, 8.49, 11.07], [5.399, 0.698, 6.843], [0.576, 5.989, 17.45], [9.674, 2.866, 12.04], [0.564, 7.433, 12.953], [0.815, 9.751, 12.484], [8.548, 7.615, 15.64], [9.216, 4.256, 12.703], [5.242, 8.067, 8.901], [8.49, 5.278, 11.742], [10.607, 4.906, 13.308], [3.756, 8.474, 9.472], [8.5, 3.417, 5.359], [6.584, 8.789, 8.278], [2.246, 9.732, 14.863], [7.938, 9.121, 15.946], [1.533, 9.385, 7.298], [3.312, 3.668, 7.591], [7.314, 9.8, 9.327], [5.875, 2.407, 14.182], [0.505, 9.265, 9.691], [5.182, 1.82, 8.034], [8.757, 10.511, 15.765], [7.926, 1.292, 15.128], [5.058, 3.472, 13.269], [1.046, 8.33, 8.477], [0.617, 1.099, 10.846], [8.786, 9.795, 23.157], [5.288, 0.731, 24.685], [1.858, 1.882, 20.774], [10.493, 8.021, 20.527], [1.25, 3.569, 18.644], [1.78, 0.462, 19.356], [5.324, 6.27, 16.28], [5.28, 4.37, 21.104], [10.616, 3.251, 20.468], [10.533, 5.663, 22.876], [1.781, 4.544, 23.161], [3.536, 0.407, 22.873], [3.534, 5.655, 22.867], [5.299, 9.588, 21.038], [10.536, 0.412, 22.865], [1.784, 9.576, 21.038], [1.779, 5.541, 19.175], [7.035, 7.131, 24.258], [1.783, 0.729, 24.686], [9.292, 3.706, 18.691], [5.388, 0.516, 19.308], [1.781, 3.171, 24.636], [2.176, 7.136, 15.31], [1.505, 1.297, 17.505], [5.28, 3.173, 24.64], [5.039, 5.641, 18.168], [3.533, 3.129, 22.679], [9.13, 0.563, 17.262], [6.946, 3.354, 20.502], [8.782, 5.983, 24.692], [3.773, 1.756, 15.848], [10.235, 1.422, 19.604], [1.81, 4.415, 21.034], [8.779, 9.465, 21.022], [10.534, 8.386, 22.679], [7.034, 8.384, 22.675], [6.862, 8.206, 20.507], [10.535, 7.133, 24.264], [5.285, 5.982, 24.681], [5.156, 7.218, 19.731], [10.536, 3.136, 22.678], [7.455, 1.547, 19.65], [3.535, 7.128, 24.254], [3.535, 8.38, 22.67], [10.536, 1.879, 24.259], [7.036, 0.412, 22.868], [7.036, 1.877, 24.263], [3.589, 3.06, 20.601], [8.228, 6.505, 16.84], [8.786, 0.73, 24.685], [1.784, 9.794, 23.157], [3.535, 1.878, 24.264], [8.838, 5.624, 18.573], [3.568, 9.786, 19.098], [8.784, 8.425, 24.631], [3.549, 8.433, 20.533], [5.284, 8.423, 24.629], [8.787, 3.171, 24.633], [5.284, 4.54, 23.16], [7.036, 5.659, 22.869], [8.785, 4.546, 23.163], [3.021, 6.385, 17.689], [10.407, 5.946, 19.91], [8.756, 4.08, 21.099], [1.787, 8.423, 24.63], [5.286, 9.794, 23.157], [6.856, 4.931, 18.954], [8.761, 10.546, 19.235], [1.787, 5.982, 24.687], [10.585, 9.337, 19.072], [7.03, 3.133, 22.682], [5.305, 1.921, 20.732], [2.0, 7.206, 20.293], [2.233, 4.534, 15.956], [5.3, 4.959, 13.924], [6.851, 5.438, 15.238], [7.784, 6.91, 14.41], [4.028, 6.594, 14.462], [3.023, 0.871, 14.059], [8.438, 7.24, 19.826], [3.571, 4.827, 10.418], [5.597, 2.274, 16.129], [4.901, 3.705, 17.107], [5.95, 0.97, 17.384], [2.878, 2.87, 17.424], [1.861, 3.791, 14.085], [9.996, 10.282, 14.773], [3.626, 1.756, 18.939], [0.743, 8.895, 14.258], [3.548, 2.977, 13.528], [8.218, 3.892, 13.934], [10.307, 2.353, 17.563], [3.628, 4.474, 19.106], [7.306, 3.539, 16.19]]}, "run_times": ["melt and quench of 2 cells with the learned potential PET-MAD, 64 runs (166 atoms): 2,144 to 5,477 s each on 4 vCPUs (AMD EPYC, Intel Xeon).", "r²SCAN relaxation, 127 runs (166 atoms): 121 to 1,001 s each on 16 vCPUs (AMD EPYC, Intel Xeon).", "HSE06 single point, 4 runs (166 atoms): 422 to 528 s each on 16 vCPUs (AMD EPYC)."]}